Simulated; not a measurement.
{"formula": "CsSmMgCl6", "space_group": "P312", "property": "effective masses", "method": {"name": "r²SCAN+rVV10 without spin–orbit coupling or phonons, as the bare bands' conductivity masses, averaged over each edge's carriers at 300 K", "program": "Our DFT code and BoltzTraP2 26.3.1"}, "notes": ["A carrier's mass is the harmonic mean over directions.", "The distance to the next band is the least at one k-point, among the states within 0.1 eV of the edge.", "Real 4f levels, which are left out, can lie within the gap, and then take the place of a band edge.", "Values are capped at 50 mₑ. A heavier mass is only rough, and the interpolation's noise can make it far too light.", "The remaining notes are on the crystal's structure and ground state.", "Sm is calculated as trivalent, with its 4f electrons held in the core, so their moment and levels are left out. Its PAW file is pslibrary's, regenerated with an added f projector that was set by agreement with VASP.", "Sm's empty 4f level may really lie below the conduction band, and narrow the gap.", "The gap in r²SCAN+rVV10 is usually too narrow, unless a real 4f level lies inside it."], "caution": "Some of these results are doubtful; see the notes after them.", "values": {"electron_mass_mₑ": 3.6, "electron_masses_by_direction_mₑ": {"in the ab plane": 2.7, "along c": 8.8}, "electron_density_of_states_mass_mₑ": 3.5, "effective_density_of_conduction_states_at_300_K_per_cm3": 1.7e+20, "conduction_bottom_at": "Γ", "distance_to_the_next_conduction_band_eV": 0.14, "hole_mass_mₑ": 6.3, "hole_masses_by_direction_mₑ": {"in the ab plane": 4.4, "along c": "over 50"}, "hole_density_of_states_mass_mₑ": 14, "effective_density_of_valence_states_at_300_K_per_cm3": 1.3e+21, "valence_top_at": "L", "distance_to_the_next_valence_band_eV": 0.0}, "structure": {"cell": {"a": 6.791, "c": 7.59}, "sites": [["Cs", "1a", 0, 0, 0], ["Sm", "1d", "1/3", "2/3", 0.5], ["Mg", "1f", "2/3", "1/3", 0.5], ["Cl", "6l", 0.3842, 0.0207, 0.3042]], "relaxed_in": "r²SCAN+rVV10", "starting_structure": "a calculated one from the Alexandria database"}, "ground_state": {"method": "r²SCAN+rVV10", "program": "our DFT code", "energy_above_hull_meV_per_atom": 65, "magnetic_order_without_4f_moments": "none"}, "notes_on_the_results": {"notes": ["Holes, whose edge lies at L: 4.36 mₑ in the ab plane and 54 along c, with a harmonic mean of 6.28. Their density-of-states mass, with all bands and valleys, is 14.1 mₑ. At the edge's own wavevector, the next band lies 0.11 eV lower. Among the states within 0.1 eV of the edge, that vertical distance falls to zero."], "on_the_method": {"known_error": "We have no test on bands as narrow as its electrons' and holes', whose masses depend strongly on the functional, and whose real carriers often hop as small polarons."}}, "run_times": {"this_property": ["Our DFT code, r²SCAN+rVV10 single point with band energies (9 atoms, 48 k-points, bands at 33 k-points): 16 s on 4 vCPUs (Intel Xeon).", "Our DFT code, r²SCAN+rVV10 single point with band energies, 4 runs (9 atoms, 48 k-points): from 10 s (bands at 188 k-points) to 26 s (bands at 320 k-points) on 16 vCPUs (Intel Xeon), summing to 72 s.", "BoltzTraP2, band interpolation and Boltzmann transport (9 atoms, 11 bands, 417 irreducible k-points): 7 s on 4 vCPUs (AMD EPYC).", "Together these used 21 vCPU-minutes."]}}